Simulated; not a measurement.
{"formula": "Ba3Al2P4", "space_group": "Pnma", "property": "lattice thermal conductivity", "of": {"temperature_K": 600}, "method": {"name": "the phonons' Boltzmann equation with three-phonon, four-phonon and isotope scattering, and wave-like tunnelling between branches, on forces from r²SCAN+rVV10", "program": "The DFT code, phono3py 4.13 and FourPhonon 1.3, with our own scripts for the force constants", "known_error": "In our test of r²SCAN near 300 K on 7 crystals with such strongly damped phonons, it was typically a factor of 1.4 from the measured value, and mostly too low."}, "notes": ["The crystal is taken as perfectly ordered, and any mixing of its elements on one kind of site, as in a solid solution, would usually lower the conductivity, and greatly if their masses differ widely.", "The conductivity is a mean over directions, for the perfect lattice as it is at 0 K, whether or not that survives to this temperature.", "The force constants were fitted to the forces in 40 randomly displaced supercells, with Born charges found by perturbation theory with r²SCAN.", "The strongest bonds set the cubic forces' share, which says little of a loosely held atom.", "The carriers' medians are weighted by the heat that each mode carries, and that of the free path needn't be the product of the other two. These medians follow whichever modes still carry the heat, so more scattering can raise them.", "Branches are counted from the lowest at each wavevector.", "The phonons' mesh has 175 wavevectors, and a listed mode's share of the heat is that of all its equivalent wavevectors together. The modes nearest Γ also stand for the longer waves that the mesh misses, so their shares, and those of the lowest frequencies, depend on the mesh.", "Tunnelling between branches is in the conductivity, and is left out of the shares of the heat and of the medians.", "An element's sites are numbered in the order in which the structure lists them.", "Wavevectors q are in the reciprocal axes of the conventional cell.", "The remaining notes are on the crystal's structure and ground state.", "The gap in r²SCAN+rVV10 is typically 20 to 30% too narrow, by our tests."], "caution": "Some of these results are doubtful; see the notes after them.", "structure": {"cell": {"a": 7.264, "b": 11.532, "c": 11.602}, "sites": [["Ba", "4c", 0.0963, 0.25, 0.2341], ["Ba", "8d", 0.0784, 0.0772, 0.8614], ["Al", "8d", 0.0582, 0.125, 0.536], ["P", "4c", 0.3074, 0.25, 0.4721], ["P", "4c", 0.4096, 0.25, 0.8308], ["P", "8d", 0.1531, 0.5568, 0.6128]], "relaxed_in": "r²SCAN+rVV10", "starting_structure": "a calculated one from the Materials Project"}, "values": {"conductivity_W_per_m_K": 1.0, "conductivity_by_axis_W_per_m_K": {"a": 0.85, "b": 1.2, "c": 0.96}, "isotopically_pure_conductivity_W_per_m_K": 1.0, "conductivity_in_100_nm_grains_W_per_m_K": 0.78, "conductivity_by_axis_within_one_100_nm_grain_W_per_m_K": {"a": 0.65, "b": 1.0, "c": 0.67}, "frequency_below_which_heat_is_carried_in_100_nm_grains_cm-1": {"50%": 38, "90%": 194}, "percent_of_heat_by_the_lowest_three_branches_in_100_nm_grains": 63, "lattice_thermal_diffusivity_mm2_per_s": 0.67, "isochoric_heat_capacity_MJ_per_m3_K": 1.5, "heat_carriers": {"median_free_path_nm": 26, "median_speed_km_per_s": 2.3, "median_lifetime_ps": 11, "percent_of_heat_capacity_that_carries_half_the_heat": 0.35}, "frequency_below_which_heat_is_carried_cm-1": {"50%": 34, "90%": 132}, "percent_of_heat_by_frequency_cm-1": {"0 to 25": 22, "25 to 50": 53, "50 to 75": 7, "75 to 100": 4, "100 to 125": 3, "125 to 150": 1, "150 to 175": 1, "175 to 200": 1, "200 to 225": 1, "225 to 250": 2, "over 250": 5}, "percent_of_heat_by_branch": {"1": 19, "2": 25, "3": 28, "4": 3, "5": 3, "6": 1, "7 to 108": 21}, "modes_that_carry_the_most_heat": [{"branch": 3, "at": "q = (0, 0, 1/5)", "equivalent_wavevectors": 2, "frequency_cm-1": 27, "speed_km_per_s": 4.7, "lifetime_ps": 30, "percent_of_heat": 6.6}, {"branch": 3, "at": "q = (1/7, 0, 0)", "equivalent_wavevectors": 2, "frequency_cm-1": 29, "speed_km_per_s": 4.3, "lifetime_ps": 23, "percent_of_heat": 5.4}, {"branch": 3, "at": "q = (0, 1/5, 0)", "equivalent_wavevectors": 2, "frequency_cm-1": 25, "speed_km_per_s": 4.0, "lifetime_ps": 27, "percent_of_heat": 4.5}, {"branch": 3, "at": "q = (1/7, 0, 1/5)", "equivalent_wavevectors": 4, "frequency_cm-1": 40, "speed_km_per_s": 4.3, "lifetime_ps": 12, "percent_of_heat": 4.3}, {"branch": 2, "at": "q = (0, 1/5, 1/5)", "equivalent_wavevectors": 4, "frequency_cm-1": 21, "speed_km_per_s": 2.5, "lifetime_ps": 35, "percent_of_heat": 3.9}, {"branch": 3, "at": "q = (0, 1/5, 1/5)", "equivalent_wavevectors": 4, "frequency_cm-1": 35, "speed_km_per_s": 3.8, "lifetime_ps": 12, "percent_of_heat": 3.1}, {"branch": 1, "at": "q = (1/7, 1/5, 0)", "equivalent_wavevectors": 4, "frequency_cm-1": 22, "speed_km_per_s": 2.4, "lifetime_ps": 23, "percent_of_heat": 2.6}, {"branch": 2, "at": "q = (1/7, 0, 1/5)", "equivalent_wavevectors": 4, "frequency_cm-1": 22, "speed_km_per_s": 2.5, "lifetime_ps": 21, "percent_of_heat": 2.5}], "heat_capacity_weighted_anharmonic_linewidth_percent_of_frequency": 4.2, "cubic_forces_at_classical_thermal_displacements_percent_of_harmonic": 28, "four_phonon_percent_of_heat_carrying_phonons_scattering": 9, "tunnelling_percent_of_conductivity": 19}, "ground_state": {"method": "r²SCAN+rVV10", "program": "dft", "energy_above_hull_meV_per_atom": 0, "magnetic_order": "none"}, "notes_on_the_results": {"notes": ["The conductivity would be 8% higher without four-phonon scattering, and unchanged in the relaxation-time approximation.", "Our own correction for the longest sound waves, which phono3py's mesh samples poorly, gives 16% of the conductivity.", "The grains' walls are taken to scatter every phonon. The conductivity in grains includes 0.19 W/(m K) of tunnelling, which was calculated again with the walls' scattering added to the modes' widths. The values by axis within one grain include tunnelling.", "Tunnelling isn't calculated again for the mean values without four-phonon scattering and with one isotope of each element, but is held at 0.19 W/(m K).", "By the fitted force constants, the lowest optical mode at Γ is 45 cm⁻¹, with 96% of its kinetic energy on Ba (85% on Ba2 and 11% on Ba1); and the lowest mode of the waves that double the cell, at q = (0, 0, 1/2), is 33 cm⁻¹, moving the atoms mostly along b, with 81% of its kinetic energy on Ba (62% on Ba2 and 18% on Ba1) and 14% on P. Under 40 cm⁻¹ the fit can be off by tens of cm⁻¹, and can hide a weak instability. A mode can be low because its atoms are heavy, so these shares needn't show which atom is held most loosely.", "At 600 K its phonons are strongly damped. Heat then also shifts their frequencies, which is left out, and can change the value by a third or more.", "A separate calculation of its harmonic spectrum, by frozen waves, found no imaginary mode at its own wavevectors.", "The remaining notes are on the crystal's structure and ground state.", "An estimate puts this formula's other structure higher. It rests on a stored DFT result in the DFT code's r²SCAN, shifted by a fit to the scale of the DFT code's r²SCAN+rVV10. Only the shift depends on a structure that a learned potential relaxed."]}, "run_times": {"this_property": ["Drawing of randomly displaced supercells: 2 s on 4 vCPUs (Intel Xeon).", "r²SCAN+rVV10 single point, 44 runs: from 19 s (144 atoms, 1 k-point) to 2.2 min (180 atoms, 2×2×2 k-mesh) on 16 vCPUs (AMD EPYC), summing to 28 min.", "r²SCAN DFPT permittivity and Born charges with their ground state (36 atoms, 16 k-points, further k-points of its own for the field's response): 91 s on 16 vCPUs (AMD EPYC).", "phono3py and FourPhonon, phonon Boltzmann transport with three-phonon scattering and randomly sampled four-phonon processes, after a fit of force constants to given forces (36 atoms, 175 three-phonon q-points): 5.4 min on 16 vCPUs (Intel Xeon).", "Together these used 9.3 vCPU-hours."]}}